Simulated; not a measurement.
{"formula": "Y6MnSi2S14", "space_group": "P3", "property": "orbital make-up of the electronic states", "method": {"name": "r²SCAN, with Löwdin's projections of the states", "program": "our DFT code", "known_error": "In our tests on 61 crystals, our DFT code and VASP agreed within 0.05 eV on a centre and 1 point on a share nine times in ten, but another choice of orbitals often changes a share by 10 to 60% of itself, and typically moves a centre by 0.1 eV, or by 0.3 for an early metal's d and 0.7 for a metal's p."}, "notes": ["Our DFT code projects the states on free atoms' orbitals, made orthogonal by Löwdin's method, and our own script averages over energy, so counts and shares are approximate.", "A shell's centre is the mean energy of the middle 80% of its filled states, over all its element's atoms, and its marks are the means around their 10% and 90% points. Its count includes its share of the bonds, so a formally empty shell has one too.", "Energies are from the valence-band top, and states are counted down to −12 eV, or −17 for Y 4d, Si 3p and S 3p. A shell may have gaps between its marks, so its centre is a mean and needn't be a level. Weight in a distant band can pull a mark far out, and the centre too.", "The shares of the highest filled and the lowest empty state are means over any states that are degenerate with them. Those within 0.3 eV can differ, since a flatter band nearby can outweigh that state.", "The rest of the states lies in shells that aren't named, such as most elements' outer s, or in no orbital, as between the atoms. Most metals' empty p shells aren't projected on, so their neighbours' counts and shares take in part of that weight.", "The d shell of Y is wide enough to take in part of the neighbours' states, so its weight in the filled states can be too high.", "The remaining notes are on the crystal's structure and ground state.", "r²SCAN can choose the wrong magnetic order, or give one to a crystal that really has none."], "caution": "The crystal's structure or ground state is in some doubt; see the notes after the results.", "values": {"filled_shells": {"Y 4d": {"electrons_per_atom": 1.7, "centre_eV": null, "lower_mark_eV": null, "upper_mark_eV": -1.7}, "Mn 3d": {"electrons_per_atom": 5.3, "centre_eV": -2.65, "lower_mark_eV": -4.1, "upper_mark_eV": -0.5}, "Si 3p": {"electrons_per_atom": 2.2, "centre_eV": null, "lower_mark_eV": null, "upper_mark_eV": -3.4}, "S 3p": {"electrons_per_atom": 4.7, "centre_eV": -3.04, "lower_mark_eV": -5.3, "upper_mark_eV": -1.4}}, "shares_within_0.3_eV_of_the_valence_band_top_percent": {"S 3p": 58, "Mn 3d": 32, "Y 4d": 7, "the rest": 4}, "shares_within_0.3_eV_of_the_conduction_band_bottom_percent": {"Y 4d": 56, "Mn 3d": 26, "S 3p": 7, "Si 3p": 1, "the rest": 10}, "shares_of_the_highest_filled_state_percent": {"S 3p": 60, "Mn 3d": 30, "Y 4d": 7, "the rest": 4}, "shares_of_the_lowest_empty_state_percent": {"Y 4d": 80, "S 3p": 4, "Si 3p": 3, "the rest": 12}}, "structure": {"cell": {"a": 9.864, "c": 5.675}, "sites": [["Y", "3d", 0.1296, 0.3573, 0], ["Y", "3d", 0.3586, 0.229, 0.5053], ["Mn", "1a", 0, 0, 0.2815], ["Si", "1b", "1/3", "2/3", 0.4115], ["Si", "1c", "2/3", "1/3", 0.9192], ["S", "1b", "1/3", "2/3", 0.7812], ["S", "1c", "2/3", "1/3", 0.2883], ["S", "3d", 0.0909, 0.2503, 0.527], ["S", "3d", 0.1066, 0.5841, 0.2637], ["S", "3d", 0.2498, 0.1569, 0.0433], ["S", "3d", 0.5222, 0.1069, 0.77]], "relaxed_in": "r²SCAN", "starting_structure": "a calculated one from the Materials Project"}, "ground_state": {"method": "r²SCAN", "program": "our DFT code", "energy_above_hull_meV_per_atom": 0, "magnetic_order": "antiferromagnetic"}, "notes_on_the_results": {"notes": ["Part of Y 4d lies far down, among the s bands, which pull its lower mark down to −12.5 eV, and can pull its centre too, which comes out at −4.19 eV, so neither is given as a value.", "Part of Si 3p lies far down, among the s bands, which pull its lower mark down to −13.4 eV, and can pull its centre too, which comes out at −7.79 eV, so neither is given as a value.", "The remaining notes are on the crystal's structure and ground state.", "Without a U, the gap in r²SCAN of a compound with moments on an open d shell can be several times too narrow."]}, "run_times": {"this_property": ["Our DFT code, r²SCAN single point with density of states (46 atoms, 3×3×3 k-mesh, 294-point k-mesh for the density of states, spin-polarised): 13 min on 16 vCPUs (AMD EPYC)."]}}